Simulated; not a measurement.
{"formula": "Ba3NiSn2O9", "space_group": "P-3m1", "property": "Bader charges", "method": {"name": "r²SCAN+U (U = 2.4 eV on Ni), with Bader's analysis of the density", "program": "our DFT code", "known_error": "In our tests on over 100 crystals, our DFT code's and VASP's mean charges of an element differed by 0.01 e in the median, and by about 0.3 e at most, in perchlorates, where our DFT code's match a calculation with all the electrons."}, "notes": ["Sites are numbered by element in the order of the structure's list, and are given only where an element's atoms differ by 0.05 e or more.", "A Bader charge is not an oxidation state: in a salt it's usually smaller, and in an alloy it also counts how the atoms share the space.", "Our own script averages the atoms' charges, and gives any maximum of the density on a bond between two like atoms of a non-metal or metalloid to those atoms.", "Electrons between the atoms, as in an electride, count as an atom's unless the density has a maximum there.", "The values leave out spin–orbit coupling.", "The remaining notes are on the crystal's structure and ground state.", "r²SCAN+U can choose the wrong magnetic order, or give one to a crystal that really has none."], "caution": "The crystal's structure or ground state is in some doubt; see the notes after the results.", "values": {"mean_charges_e": {"Ba": 1.58, "Ni": 1.52, "Sn": 2.55, "O": -1.26}, "charges_of_unlike_sites_e": {"O1": -1.35, "O2": -1.22}, "mean_basin_volumes_Å3": {"Ba": 21.0, "Ni": 7.6, "Sn": 9.5, "O": 12.5}}, "structure": {"cell": {"a": 5.756, "c": 7.06}, "sites": [["Ba", "1a", 0, 0, 0], ["Ba", "2d", "1/3", "2/3", 0.3411], ["Ni", "1b", 0, 0, 0.5], ["Sn", "2d", "1/3", "2/3", 0.8296], ["O", "3e", 0.5, 0, 0], ["O", "6i", 0.1632, 0.8368, 0.6621]], "relaxed_in": "r²SCAN+U (U = 2.4 eV on Ni)", "starting_structure": "a calculated one from the Alexandria database"}, "ground_state": {"method": "r²SCAN+U", "program": "our DFT code", "energy_above_hull_meV_per_atom": 117, "magnetic_order": "ferrimagnetic"}, "notes_on_the_results": {"notes": ["The remaining notes are on the crystal's structure and ground state.", "The ground state's Fermi level lies about 0.9 eV below a gap of about 1.1 eV, with 2 holes between them for every 15 atoms.", "The crystal comes out as a metal with its U, which suits insulators: a U favours moments, and an order of charges or orbitals that would open a gap can be missed."]}, "run_times": {"this_property": ["Our DFT code, r²SCAN+U single point with Bader charges (15 atoms, 525 k-points, spin-polarised): 42 s on 16 vCPUs (AMD EPYC)."]}}